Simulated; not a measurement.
{"subject": "Diffusion of one Ir adatom at an A step (with a square microfacet), with Ag in every second site of its edge, of Ir(111)", "series": ["Ir adatoms at an A step (with a square microfacet) of Ir(111), with a solute in its edge, in which the solute changes"], "substrate": "The cell has Ag₂Ir₇₈ and one adatom, in 10.84 × 11.18 Å at 90°, and is 24.3 Å high. It was cut from the fcc crystal (a = 3.834 Å in r²SCAN+rVV10), with close-packed rows along x, and its lowest 40 atoms are held. The slab is the vicinal (3 2 2) face, whose straight steps have no kinks and lie only four or five rows apart. The added element's arrangement is a chosen model, and wasn't compared with others, such as mixed, clustered or misfitted ones. The clean slab was relaxed in each semilocal method, also from one random shake, which found nothing lower by over 0.02 eV. No other reconstruction was tried, whatever the real face does.", "method": {"r²SCAN+rVV10": "Plane-wave PAW in the DFT code, with a cutoff of 570 eV (the middle of a smooth one), 3 × 3 k-points centred on Γ, Gaussian smearing of 0.15 eV extrapolated to zero, and a dipole correction. Spin is collinear, with a free moment. Each site and saddle is converged to 0.03 eV/Å on DFT's own forces, and each saddle's DFT curvature along its path is negative or nearly zero, unless a doubt says otherwise. Forces had an SCF tolerance of 1e-6 eV an atom, which is looser than the default. Each energy had the default, and the program's search for lower electronic states.", "PBEsol": "Converged in the same way at its own lattice constant (-0.1%), with a cutoff of 420 eV. Its points began at r²SCAN+rVV10's, and it had no search of its own for other sites or paths.", "RPBE": "Converged in the same way at its own lattice constant (+1.4%), with a cutoff of 420 eV. Its points began at r²SCAN+rVV10's, and it had no search of its own for other sites or paths.", "search": "The learned potential PET-MAD-S v1.6.0, corrected to this case's 40 r²SCAN+rVV10 points, proposed the structures. From 22 unlike places it found 10 sites and traced 8 paths between sites, and 4 exchanges with one surface atom, of which DFT followed the lowest if it came within about 0.6 eV of the hops. Every energy here is DFT's, but which sites a saddle joins, and the stability of each point in other directions, rest on that corrected potential.", "left_out": "The energies have no zero-point or thermal part, and no spin–orbit coupling. The cell is neutral, and the surface has no defects but those named."}, "known_errors": ["Against 5 measured barriers along steps, r²SCAN+rVV10's median error is 35% (0.27 eV), and against 10 measured Ehrlich–Schwoebel barriers it is 0.15 eV (120% of their mean size), with 0.68 eV the worst. PBEsol's are 39% and 136%, and RPBE's 30% and 98%. Always guessing the median measured value would err by 18% and 0.05 eV (44%), so both miss our marks. It was noticed afterwards that one measured descent probably counts from a trap at the step's brink. Counted so, r²SCAN+rVV10's median error falls to 0.10 eV (85%), which still misses. Real steps have kinks, at which descent can be easier. On flat faces, mostly of metals, r²SCAN+rVV10's barriers have a median error of 26% against 87 measurements, which misses our mark of 20%.", "Against 26 measured adsorption energies of metal atoms, nearly all on metals, r²SCAN+rVV10's median error is 26% (0.53 eV; always guessing the measured median gives 15%), and it binds too strongly in 21. That misses our mark of 10%.", "A harder search from other starts, begun on another potential, was made for 7 random cases of this sort (1 slower one had not ended, and may do worse). It changed none of 27 barriers by over 0.03 eV, and 1 more had a value in only one of the searches. Rearranged structures are only met by chance, and it met one over 0.1 eV below the usual search's lowest in none of those cases.", "In 4 random cases at steps, one more layer with a finer k-mesh and more vacuum changed barriers by a mean of 0.02 eV (4% of their mean size) and at most 0.05 eV, and adsorption energies by a mean of 0.01 eV (1% or less of their mean size) and at most 0.01 eV. It changed one case's Ehrlich–Schwoebel barriers by more, from +0.09 to -0.06 eV by a hop, and from -0.07 to -0.16 by exchange. Wider terraces weren't tried. "], "meanings": "An adsorption energy is from the clean slab and the free atom, and is negative where the atom binds. The terrace's hop runs along the step, between the first and second rows behind the edge's own. A barrier for descending counts from the lowest site at the brink, or from the terrace's if the brink has none. An Ehrlich–Schwoebel barrier is the descent's saddle less that of the terrace's hop. In an exchange the adatom takes the place of an atom of the edge, and pushes it out to the step's foot. Exchange on the terrace and along the foot isn't covered, though on some (100) faces it is the terrace's easier move.", "doubts": ["Some of these results are doubtful; see the notes after them."], "energies_eV": {"barrier for hopping along the step's foot": {"r²SCAN+rVV10": 1.239, "PBEsol": 1.317, "RPBE": 1.174}, "barrier for descending by a hop": {"r²SCAN+rVV10": 1.478, "PBEsol": 1.509, "RPBE": 1.29}, "Ehrlich–Schwoebel barrier, by a hop": {"r²SCAN+rVV10": 0.746, "PBEsol": 0.705, "RPBE": 0.527}, "barrier for descending by exchange": {"r²SCAN+rVV10": 0.466, "PBEsol": 0.548, "RPBE": 0.423}, "Ehrlich–Schwoebel barrier, by exchange": {"r²SCAN+rVV10": -0.266, "PBEsol": -0.255, "RPBE": -0.34}, "energy at the step's foot, from the terrace": {"PBEsol": -1.205}, "adsorption energy at the step's foot": {"r²SCAN+rVV10": -6.751, "PBEsol": -7.466, "RPBE": -5.797}, "adsorption energy in the rearranged structure": {"r²SCAN+rVV10": -8.017}}, "agreement_between_methods": ["The barrier for hopping along the step's foot spans 0.143 eV among these 3 methods, or 12% of their mean size.", "The adsorption energy at the step's foot spans 1.669 eV among these 3 methods, or 25% of their mean size.", "Of descent by a hop and descent by exchange, descent by exchange is lower in r²SCAN+rVV10, PBEsol and RPBE.", "They agree on the sign of each energy that more than one of them gives."], "rates_per_second": {"about": "At 25, 100, 250 and 400 °C, for crossing one copy of that saddle from the site that its barrier counts from, by transition-state theory with no tunnelling or recrossing. Every method takes r²SCAN+rVV10's prefactors, which treat the adatom alone, on a held slab, as a quantum harmonic oscillator. The prefactors haven't been checked against measurements, and an error of 0.1 eV in a barrier changes a rate 49-fold at 25 °C and 5.6-fold at 400 °C.", "hopping on the terrace": {"prefactor": "3.2e12, 3.2e12, 3.2e12, 3.2e12 (from vibrations of 2.9, 3.2 and 4.8 THz at the site, and 2.9 and 4.9 THz across the saddle)", "r²SCAN+rVV10": "5.8e2, 5.3e4, 8.9e6, 1.5e8", "PBEsol": "6.3e1, 8.9e3, 2.5e6, 5.8e7", "RPBE": "3.3e2, 3.3e4, 6.4e6, 1.2e8", "fastest_over_slowest": "9.2, 5.9, 3.5, 2.7"}, "hopping along the step's foot": {"prefactor": "3.4e12, 3.4e12, 3.4e12, 3.4e12 (from vibrations of 2.7, 3.5 and 4.7 THz at the site, and 2.9 and 4.6 THz across the saddle)", "r²SCAN+rVV10": "3.9e-9, 6.3e-5, 3.9e0, 1.8e3", "PBEsol": "1.9e-10, 5.5e-6, 7.0e-1, 4.7e2", "RPBE": "4.9e-8, 4.7e-4, 1.7e1, 5.5e3", "fastest_over_slowest": "2.6e2, 85, 24, 12"}, "descending by a hop": {"prefactor": "2.8e12, 2.8e12, 2.8e12, 2.8e12 (from vibrations of 2.3, 2.3 and 5.4 THz at the site, and 2.1 and 5.0 THz across the saddle)", "r²SCAN+rVV10": "2.9e-13, 3.0e-8, 1.6e-2, 2.4e1", "PBEsol": "8.7e-14, 1.2e-8, 8.0e-3, 1.4e1", "RPBE": "4.4e-10, 1.0e-5, 1.0e0, 6.1e2", "fastest_over_slowest": "5.0e3, 9.1e2, 1.3e2, 44"}, "descending by exchange": {"prefactor": "3.2e12, 3.2e12, 3.2e12, 3.2e12 (assumed to be that for hopping on the terrace, so these rates may be tenfold off or more)", "r²SCAN+rVV10": "4.2e4, 1.6e6, 1.0e8, 1.0e9", "PBEsol": "1.7e3, 1.3e5, 1.7e7, 2.5e8", "RPBE": "2.2e5, 6.1e6, 2.7e8, 2.1e9", "fastest_over_slowest": "1.3e2, 49, 16, 8.6"}}, "sites_and_saddles_in_r²SCAN+rVV10": {"terrace site": {"nearest_neighbours_A": "2 Ir at 2.41, 1 Ir at 2.44", "distance_beyond_the_edge's_row_A": -2.95, "height_over_the_edge's_row_A": 1.81, "most_displaced_atom_of_the_slab": "Ir, by 0.23 Å", "adatom's_Bader_charge_e": -0.11, "adatom's_Hirshfeld_moment_muB": 0.69, "cell's_moment_muB": 1.38, "change_in_the_work_function_eV": -0.33, "atoms_around_the_adatom_A": "Ir 0.00 0.00 0.00; Ir 1.52 -1.14 -1.47; Ir -1.52 -1.14 -1.47; Ir 0.00 1.40 -2.00; Ag 0.00 -3.48 -0.88; Ir 2.73 1.21 -2.03; Ir -2.73 1.21 -2.03; Ir 0.00 -0.75 -3.82"}, "saddle on the terrace": {"nearest_neighbours_A": "1 Ir at 2.40, 1 Ir at 2.42", "distance_beyond_the_edge's_row_A": -3.33, "height_over_the_edge's_row_A": 1.98, "most_displaced_atom_of_the_slab": "Ir, by 0.18 Å", "adatom's_Bader_charge_e": -0.06, "adatom's_Hirshfeld_moment_muB": 1.29, "cell's_moment_muB": 2.09, "change_in_the_work_function_eV": -0.38, "adatom's_rough_share_of_the_motion_along_the_path": 0.95, "atoms_around_the_adatom_A": "Ir 0.00 0.00 0.00; Ir 0.74 -1.57 -1.66; Ir -0.76 0.92 -2.10; Ir 1.97 0.81 -2.05; Ir -2.04 -1.41 -1.64; Ir -0.72 -3.68 -1.27; Ir 3.39 -1.44 -1.68; Ir 0.63 3.14 -2.59; Ir -3.46 0.81 -2.12; Ir -0.72 -1.16 -3.96"}, "site at the brink": {"energy_over_the_terrace_site_eV": -0.156, "nearest_neighbours_A": "1 Ir at 2.46, 2 Ir at 2.48", "distance_beyond_the_edge's_row_A": -1.41, "height_over_the_edge's_row_A": 2.01, "most_displaced_atom_of_the_slab": "Ir, by 0.10 Å", "adatom's_Bader_charge_e": -0.14, "adatom's_Hirshfeld_moment_muB": 0.07, "cell's_moment_muB": 0.11, "change_in_the_work_function_eV": -0.4, "atoms_around_the_adatom_A": "Ir 0.00 0.00 0.00; Ir 0.00 -1.79 -1.68; Ir 1.38 0.47 -2.01; Ir -1.38 0.47 -2.01; Ag 2.72 -1.97 -1.37; Ag -2.72 -1.97 -1.37; Ir 0.00 2.71 -2.54"}, "saddle of the descent by a hop": {"energy_over_the_terrace_site_eV": 1.322, "nearest_neighbours_A": "1 Ir at 2.25, 1 Ag at 2.66", "distance_beyond_the_edge's_row_A": 0.81, "height_over_the_edge's_row_A": 2.01, "most_displaced_atom_of_the_slab": "Ag, by 0.15 Å", "adatom's_Bader_charge_e": -0.17, "adatom's_Hirshfeld_moment_muB": 0.68, "cell's_moment_muB": 0.78, "change_in_the_work_function_eV": -0.21, "adatom's_rough_share_of_the_motion_along_the_path": 0.97, "atoms_around_the_adatom_A": "Ir 0.00 0.00 0.00; Ir -0.78 0.40 -2.08; Ag 2.01 0.17 -1.74; Ir 0.54 2.63 -2.54; Ag -3.50 0.21 -1.80; Ir -2.15 2.62 -2.54; Ir -0.82 -1.72 -3.79"}, "saddle of the descent by exchange": {"energy_over_the_terrace_site_eV": 0.31, "nearest_neighbours_A": "1 Ir at 2.38, 1 Ir at 2.40, 1 Ag at 2.63", "distance_beyond_the_edge's_row_A": -0.63, "height_over_the_edge's_row_A": 1.73, "most_displaced_atom_of_the_slab": "Ag, by 0.99 Å, with its neighbours 1 Ir at 2.63, 1 Ir at 2.64, 1 Ir at 2.68 Å", "adatom's_Bader_charge_e": -0.16, "adatom's_Hirshfeld_moment_muB": 0.49, "cell's_moment_muB": 0.88, "change_in_the_work_function_eV": -0.25, "adatom's_rough_share_of_the_motion_along_the_path": 0.45, "atoms_around_the_adatom_A": "Ir 0.00 0.00 0.00; Ir 1.55 -0.98 -1.53; Ir 0.26 1.36 -1.96; Ag -1.38 -2.02 -0.96; Ir -2.42 1.25 -1.96; Ir 3.00 1.24 -1.97; Ir 0.29 -0.81 -3.77; Ir -3.75 -0.94 -1.58"}, "site at the step's foot": {"nearest_neighbours_A": "1 Ir at 2.51, 1 Ir at 2.53, 1 Ir at 2.57, 1 Ir at 2.65, 1 Ag at 2.72", "distance_beyond_the_edge's_row_A": 2.35, "height_over_the_edge's_row_A": -0.05, "most_displaced_atom_of_the_slab": "Ag, by 0.21 Å", "adatom's_Bader_charge_e": -0.1, "adatom's_Hirshfeld_moment_muB": 0.39, "cell's_moment_muB": 1.64, "change_in_the_work_function_eV": -0.09, "atoms_around_the_adatom_A": "Ir 0.00 0.00 0.00; Ir -1.32 0.19 -2.12; Ir -1.16 2.22 -0.40; Ir 1.47 0.18 -2.10; Ir 0.07 -2.08 -1.63; Ag 1.53 2.25 0.04; Ir 0.10 2.50 -2.63; Ir -2.63 -2.12 -1.72; Ir 2.83 -2.11 -1.72"}, "saddle along the step's foot": {"energy_over_the_terrace_site_eV": 0.057, "nearest_neighbours_A": "1 Ir at 2.41, 1 Ir at 2.48, 1 Ag at 2.81, 1 Ir at 2.82", "distance_beyond_the_edge's_row_A": 2.95, "height_over_the_edge's_row_A": -0.19, "most_displaced_atom_of_the_slab": "Ir, by 0.12 Å", "adatom's_Bader_charge_e": -0.07, "adatom's_Hirshfeld_moment_muB": 1.18, "cell's_moment_muB": 2.64, "change_in_the_work_function_eV": -0.12, "adatom's_rough_share_of_the_motion_along_the_path": 0.91, "atoms_around_the_adatom_A": "Ir 0.00 0.00 0.00; Ir 0.49 0.87 -2.19; Ir -0.99 -1.56 -1.66; Ag 0.46 2.77 0.02; Ir 1.79 -1.47 -1.61; Ir -2.25 0.80 -1.97; Ir -2.24 2.91 -0.37; Ir 3.19 0.82 -2.06; Ir 0.45 -3.81 -1.23; Ir -0.90 3.10 -2.60; Ir 0.45 -1.16 -3.99"}, "rearranged structure": {"energy_over_the_terrace_site_eV": -2.448, "nearest_neighbours_A": "1 Ir at 2.61, 3 Ir at 2.62, 1 Ir at 2.63, 1 Ir at 2.65, 1 Ir at 2.74, 1 Ag at 2.83", "distance_beyond_the_edge's_row_A": -0.01, "height_over_the_edge's_row_A": 0.02, "most_displaced_atom_of_the_slab": "Ag, by 2.61 Å, with its neighbours 1 Ir at 2.76, 1 Ir at 2.77, 1 Ir at 2.80, 1 Ir at 2.83, 1 Ir at 2.84 Å", "adatom's_Bader_charge_e": -0.11, "adatom's_Hirshfeld_moment_muB": 0.0, "change_in_the_work_function_eV": -0.1, "atoms_around_the_adatom_A": "Ir 0.00 0.00 0.00; Ir -1.35 2.20 -0.42; Ir 1.36 2.20 -0.42; Ir -2.62 -0.04 -0.01; Ir -1.36 0.16 -2.24; Ir 1.38 0.17 -2.24; Ir 2.65 -0.02 0.01; Ir -0.02 -2.13 -1.71; Ag 1.34 -2.40 0.67; Ir 0.01 2.51 -2.71; Ir -2.72 -2.14 -1.66; Ir 2.76 -2.14 -1.70"}}, "clean_surface": {"work_function_eV": {"r²SCAN+rVV10": 5.25, "PBEsol": 5.28, "RPBE": 4.99}}, "free_atom": {"moment_muB": {"r²SCAN+rVV10": 3.0, "PBEsol": 3.0, "RPBE": 3.0}}, "notes_on_the_results": {"doubts": ["The search met a structure in which the atom has gone beneath the surface, or displaced or reacted with its atoms, and which is 1.27 eV lower in r²SCAN+rVV10. So any barriers are those of a metastable adatom. In r²SCAN+rVV10 that structure is the exchange's end."]}, "run_times": ["r²SCAN+rVV10 relaxation of a bulk metal in the DFT code (1 atoms): 12 s on 8 vCPUs (AMD EPYC).", "r²SCAN+rVV10 relaxation of a clean slab (80 atoms): 1,648 s on 16 vCPUs (AMD EPYC).", "search for sites and paths on the learned potential PET-MAD-S v1.6.0 (81 atoms): 569 s on 8 vCPUs (Intel Xeon).", "r²SCAN+rVV10 single points that steer the search in the DFT code, 9 runs (81 atoms): 257 to 1,296 s each on 16 vCPUs (AMD EPYC, Intel Xeon).", "search for sites and paths on the learned potential PET-MAD-S v1.6.0, corrected to the DFT points so far, 3 runs (81 atoms): 199 to 519 s each on 8 vCPUs (AMD EPYC, Intel Xeon).", "r²SCAN+rVV10 points that settle a minimum, and its search for lower states, in the DFT code, 4 runs (81 atoms): 1,032 to 3,384 s each on 16 vCPUs (AMD EPYC, Intel Xeon).", "r²SCAN+rVV10 points that settle a saddle, and its search for lower states, in the DFT code, 5 runs (81 atoms): 1,465 to 2,395 s each on 16 vCPUs (AMD EPYC, Intel Xeon).", "r²SCAN+rVV10 single point of a clean slab, with the search for lower states, in the DFT code (80 atoms): 1,828 s on 16 vCPUs (AMD EPYC).", "r²SCAN+rVV10 states of a free atom in the DFT code (1 atoms): 242 s on 8 vCPUs (AMD EPYC).", "r²SCAN+rVV10 single points for the adatom's vibrations in the DFT code, 6 runs (81 atoms): 976 to 2,173 s each on 16 vCPUs (AMD EPYC, Intel Xeon).", "PBEsol relaxation of a bulk metal in the DFT code (1 atoms): 8 s on 8 vCPUs (AMD EPYC).", "PBEsol relaxation of a clean slab, 2 runs (80 atoms): 67 to 1,309 s each on 16 vCPUs (Intel Xeon).", "PBEsol single point of a clean slab, with the search for lower states, in the DFT code (80 atoms): 690 s on 16 vCPUs (Intel Xeon).", "PBEsol states of a free atom in the DFT code (1 atoms): 30 s on 8 vCPUs (AMD EPYC).", "PBEsol points that settle a minimum, and its search for lower states, in the DFT code, 3 runs (81 atoms): 434 to 587 s each on 16 vCPUs (AMD EPYC, Intel Xeon).", "PBEsol points that settle a saddle, and its search for lower states, in the DFT code, 5 runs (81 atoms): 669 to 1,448 s each on 16 vCPUs (AMD EPYC, Intel Xeon).", "RPBE relaxation of a bulk metal in the DFT code (1 atoms): 9 s on 8 vCPUs (AMD EPYC).", "RPBE relaxation of a clean slab, 2 runs (80 atoms): 139 to 469 s each on 16 vCPUs (Intel Xeon).", "RPBE single point of a clean slab, with the search for lower states, in the DFT code (80 atoms): 549 s on 16 vCPUs (Intel Xeon).", "RPBE states of a free atom in the DFT code (1 atoms): 49 s on 8 vCPUs (AMD EPYC).", "RPBE points that settle a minimum, and its search for lower states, in the DFT code, 3 runs (81 atoms): 445 to 691 s each on 16 vCPUs (AMD EPYC, Intel Xeon).", "RPBE points that settle a saddle, and its search for lower states, in the DFT code, 5 runs (81 atoms): 496 to 1,060 s each on 16 vCPUs (AMD EPYC, Intel Xeon)."]}